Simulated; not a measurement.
{"formula": "Zn4SeS3", "space_group": "P-43m", "property": "vacancy", "of": {"defect": "Se vacancy", "charge": 0}, "method": {"name": "r²SCAN supercell, relaxed in a fixed cell", "program": "dft", "known_error": "In 25 pure metals the vacancy's energy was 0.3 eV from the measured one on average and up to 1.1 eV off, and five vacancies other than O's in compounds with a gap were 0.2 to 1.1 eV too low; no alloy or metallic compound was checked, and of magnetic compounds only two oxides, whose O vacancies were 0.3 and 0.9 eV too high."}, "notes": ["It is in a supercell of 64 atoms that repeats every 10.9 Å.", "In the compound the chemical potential of Se is at most its element's, and wherever it is lower, the vacancy costs less by as much.", "Only the neutral defect was calculated, though in a crystal with a gap a charged one may cost less.", "The remaining notes are on the crystal's structure and ground state.", "The gap in r²SCAN is typically 20 to 30% too narrow, by our tests."], "structure": {"cell": {"a": 5.459}, "sites": [["Zn", "4e", 0.2563, 0.2563, 0.2563], ["Se", "1a", 0, 0, 0], ["S", "3c", 0, 0.5, 0.5]], "relaxed_in": "r²SCAN", "starting_structure": "an ordered model of a disordered alloy, made by putting other elements into a structure from the Materials Project or the Crystallography Open Database and relaxing it with the learned potential PET-OMat"}, "values": {"formation_energy_with_its_atom_put_in_its_element_eV": 3.85, "the_same_with_no_atom_moved_eV": 4.55, "element_as": "trigonal Se (space group P3_121)", "change_of_net_moment_muB": 0.0}, "ground_state": {"method": "r²SCAN", "program": "dft", "energy_above_hull_meV_per_atom": 8, "magnetic_order": "none"}, "notes_on_the_results": {"notes": ["Relaxing moves the nearest atoms: 4 Zn by between 0.55 Å inwards and 0.31 Å outwards. The distances that shorten by 0.4 Å or more, to under 3.6 Å, are 3 Zn–Zn from 3.96 to 2.97 Å.", "The crystal's gap in r²SCAN is 2.40 eV, and the vacancy leaves no level deep in it, and no free electrons or holes. Its filled levels lie in the valence band or near it, so any electrons that it frees lie that low, which doesn't rule out a deep donor.", "A learned potential (PET-OMat) gave DFT its first guess. It also pushed the atoms around this vacancy to look for other minima, and the lowest that it reached in that way led DFT to the form that counts. Such a search can miss a still lower one. Also relaxed: the same site from its first guess, 0.06 eV higher (its largest move is Zn's 0.40 Å and its shortest new contact is Zn–Zn at 3.31 Å)."]}, "run_times": {"this_property": ["The learned potential PET-OMat, relaxations of a supercell with a vacancy (63 atoms, 1 defect position): 48 s on 16 vCPUs (AMD EPYC).", "r²SCAN relaxation in a fixed cell, 4 runs (4 k-points): from 17 s (63 atoms, 3 steps) to 21 s (64 atoms, 5 steps) on 16 vCPUs (AMD EPYC), summing to 77 s.", "r²SCAN single point, 4 runs (63 atoms): from 18 s (4 k-points, spin-polarised) to 39 s (3×3×3 k-mesh) on 16 vCPUs (AMD EPYC), summing to 1.8 min.", "r²SCAN single point, 7 runs: from 10 s (8 atoms, 6×6×6 k-mesh) to 80 s (63 atoms, 4 k-points, spin-polarised) on 4 vCPUs, summing to 5.1 min.", "Together these used 82 vCPU-minutes.", "Its runs, timed or not, include those on the perfect crystal, but not any shared ones behind its element's energy."]}}